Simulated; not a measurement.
{"material": "amorphous Al₇₃Zr₁₀Si₉Li₈ oxide", "family": "silicate glasses and oxynitrides", "design": {"base": "Al", "second": "Si", "second_percent": 9, "third": "Li", "third_percent": 8, "fourth": "Zr", "fourth_percent": 10, "nitrogen": 0}, "nominal_atomic_percent": {"Al": 29.03, "Li": 3.18, "O": 60.24, "Si": 3.58, "Zr": 3.98}, "method": "One cell of this glass, which learned potentials quenched from the melt and DFT then relaxed. One cell's values scatter about the glass's. Springs kept the hot anions from pairing. So fast a quench leaves more disorder than a real glass has, and the composition may really crystallise or unmix. VASP then calculated the cells in r²SCAN+rVV10 at one k-point, without spin. A cell counts as relaxed if no force is over 0.15 eV/Å. A learned potential proposes how the ions follow a strain or a field, and directions in which it slides are pinned. That can leave one cell's modulus a fifth too high. The moduli are Voigt's averages, an upper bound. Neighbours are counted within 1.32 times the cation's usual distance to its three nearest anions, and their means are over the cations. The mean bond length averages each kind of bond's median. The formation energy is from the elements' crystals and molecules, whose runs had their own cutoff and k-meshes, with no correction. The electrons' responses are plain r²SCAN's. The spectrum is of independent electrons on a finer mesh, with the empty bands raised by HSE06's shift. Tauc's line is fitted where α is 30,000 to 200,000 per cm, and no gap is given where it ends well below the cells' lowest transitions. The index is at 633 nm, from ε∞ in a finite field, with that spectrum's dispersion.", "check_against_measurements": {"summary": "Against measurements on dense films and bulk glasses of oxides and oxynitrides, this method's mean error, and its root-mean-square error in a change, were: density 1% low and 5% (45 cases); Young's modulus 18% low and 21% (29 cases); index 1% high and 3% (34 cases); dielectric constant κ 3% low and 37% (76 cases); Tauc gap 13% low and 23% (31 cases, and 1 with no value). Over amorphous materials of all sorts, they were 1% high and 2% for 50 bond lengths, and 1% high and 13% for 53 coordination numbers. No formation energy or thermal conductivity was compared.", "properties": {"density": {"bar": "met", "least_change_taken_as_resolved": "12%"}, "Young's modulus": {"bar": "missed, with an error in a change of 21% (23% among films), against a bar of 11% and 64% for predicting no change", "least_change_taken_as_resolved": "26%"}, "refractive index": {"bar": "missed, with an error in a change of 4.1% among films, against a bar of 3.5% and 19% for predicting no change", "least_change_taken_as_resolved": "7%"}, "dielectric constant κ": {"bar": "missed, with an error in a change of 37% (45% among films), against a bar of 15% and 90% for predicting no change", "least_change_taken_as_resolved": "45%"}, "Tauc gap": {"bar": "missed, with an error in a change of 23%, against a bar of 9% and 39% for predicting no change", "least_change_taken_as_resolved": "26%"}, "mean bond length": {"bar": "missed, with an error in a change of 2.7% among films, against a bar of 2% and 22% for predicting no change", "least_change_taken_as_resolved": "4%"}, "mean coordination number": {"bar": "missed, with an error in a change of 13% (15% among films), against a bar of 10% and 69% for predicting no change", "least_change_taken_as_resolved": "17%"}}}, "atoms_in_the_cell": {"Al": 29, "Li": 3, "O": 61, "Si": 4, "Zr": 4}, "density_g_per_cm3": 3.258, "youngs_modulus_gpa": 136.811, "mean_coordination": 4.55, "mean_bond_length_angstrom": 1.843, "formation_energy_ev_per_atom": -3.196, "static_dielectric_constant": 8.343, "refractive_index": 1.704, "tauc_gap_ev": 5.979, "bulk_modulus_gpa": 109.18, "shear_modulus_gpa": 52.98, "electronic_dielectric_constant": 2.855, "hse06_gap_between_levels_at_gamma_ev": 5.607, "failures": [], "structure_from_the_learned_potential": {"cubic_cell_side_angstrom": 10.483, "positions_angstrom": {"Al": [[2.861, 0.464, 1.371], [8.786, 3.279, 2.272], [6.798, 0.379, 6.124], [7.053, 7.274, 9.194], [3.758, 1.554, 4.325], [9.528, 9.236, 9.735], [0.984, 7.61, 0.84], [2.593, 1.19, 7.089], [6.44, 2.377, 4.49], [10.472, 4.685, 0.103], [9.482, 2.191, 5.971], [2.96, 8.654, 5.404], [9.113, 6.408, 2.26], [2.223, 5.846, 5.269], [0.058, 8.631, 3.583], [0.34, 10.277, 7.527], [0.596, 3.482, 8.312], [2.653, 5.735, 2.503], [6.25, 5.128, 5.487], [5.177, 9.789, 3.435], [7.441, 0.483, 1.105], [3.987, 6.639, 7.77], [1.019, 3.321, 3.772], [10.01, 0.136, 1.9], [5.032, 7.026, 4.001], [1.216, 2.515, 0.85], [1.18, 0.237, 4.687], [7.227, 4.191, 10.277], [2.459, 9.164, 9.312]], "Li": [[9.137, 1.923, 9.086], [7.939, 4.038, 7.67], [4.026, 7.91, 0.385]], "O": [[1.765, 4.331, 0.578], [6.527, 6.966, 5.109], [1.949, 1.81, 4.067], [1.062, 0.762, 1.306], [8.797, 9.902, 0.668], [5.795, 3.418, 5.779], [7.106, 5.554, 9.267], [10.3, 6.271, 0.961], [6.586, 9.815, 2.189], [3.148, 9.625, 0.344], [10.158, 10.391, 3.694], [7.353, 2.835, 9.112], [0.472, 8.648, 7.019], [6.248, 0.819, 7.702], [0.265, 0.893, 6.141], [0.585, 5.932, 6.139], [7.03, 3.179, 3.006], [6.153, 8.126, 10.473], [3.945, 4.657, 1.971], [5.195, 7.923, 2.461], [4.593, 8.702, 4.727], [3.857, 1.886, 6.111], [5.701, 5.269, 3.682], [2.494, 6.969, 1.295], [9.582, 0.106, 8.66], [0.181, 3.069, 2.234], [1.579, 8.867, 4.321], [3.652, 5.102, 8.792], [7.723, 7.286, 1.854], [2.782, 4.32, 5.791], [6.337, 7.744, 7.663], [10.156, 3.367, 4.879], [9.664, 7.178, 3.794], [1.429, 5.046, 3.645], [5.043, 5.588, 6.741], [3.322, 6.537, 3.973], [8.693, 7.042, 6.502], [8.767, 7.801, 9.099], [0.207, 8.783, 1.858], [1.959, 0.056, 8.31], [8.739, 4.168, 0.672], [8.66, 1.485, 1.898], [0.763, 8.422, 9.723], [9.616, 2.979, 7.503], [2.904, 7.183, 6.399], [0.227, 5.193, 8.847], [7.875, 1.665, 5.469], [7.51, 9.33, 5.874], [8.912, 4.902, 3.102], [5.711, 0.667, 4.619], [4.746, 2.761, 3.463], [3.757, 0.262, 2.927], [0.164, 2.843, 9.937], [2.612, 10.365, 5.814], [2.116, 2.744, 7.852], [4.759, 2.643, 8.977], [6.284, 0.908, 10.407], [3.018, 2.122, 0.719], [7.909, 4.707, 5.907], [5.842, 3.933, 0.904], [3.535, 7.895, 8.878]], "Si": [[6.133, 1.725, 9.024], [5.443, 4.008, 2.596], [6.509, 8.23, 1.546], [7.237, 7.826, 6.319]], "Zr": [[10.288, 7.008, 7.76], [3.744, 3.919, 10.463], [4.106, 3.719, 7.05], [9.456, 5.422, 5.001]]}}, "structure_relaxed_by_dft": {"cubic_cell_side_angstrom": 10.477, "positions_angstrom": {"Al": [[2.857, 0.462, 1.38], [8.787, 3.281, 2.275], [6.794, 0.376, 6.115], [7.052, 7.274, 9.184], [3.76, 1.559, 4.326], [9.518, 9.228, 9.735], [0.983, 7.605, 0.839], [2.609, 1.184, 7.098], [6.437, 2.378, 4.481], [10.463, 4.678, 0.109], [9.473, 2.191, 5.966], [2.953, 8.649, 5.404], [9.109, 6.406, 2.263], [2.218, 5.836, 5.256], [0.056, 8.63, 3.584], [0.34, 10.271, 7.517], [0.592, 3.471, 8.311], [2.655, 5.734, 2.497], [6.241, 5.125, 5.481], [5.172, 9.783, 3.441], [7.433, 0.498, 1.119], [3.968, 6.631, 7.758], [1.026, 3.328, 3.778], [9.997, 0.139, 1.902], [5.032, 7.022, 4.003], [1.222, 2.512, 0.856], [1.182, 0.241, 4.686], [7.223, 4.192, 10.269], [2.46, 9.159, 9.308]], "Li": [[9.121, 1.911, 9.082], [7.926, 4.035, 7.666], [4.033, 7.908, 0.392]], "O": [[1.768, 4.33, 0.574], [6.531, 6.962, 5.1], [1.951, 1.817, 4.073], [1.061, 0.762, 1.316], [8.782, 9.903, 0.671], [5.786, 3.416, 5.77], [7.083, 5.553, 9.255], [10.297, 6.264, 0.965], [6.577, 9.815, 2.193], [3.14, 9.617, 0.35], [10.153, 10.388, 3.695], [7.34, 2.839, 9.105], [0.476, 8.643, 7.007], [6.258, 0.801, 7.706], [0.258, 0.892, 6.134], [0.592, 5.913, 6.134], [7.029, 3.178, 2.997], [6.151, 8.123, 10.465], [3.94, 4.649, 1.966], [5.19, 7.917, 2.459], [4.591, 8.694, 4.733], [3.871, 1.872, 6.114], [5.698, 5.271, 3.676], [2.497, 6.971, 1.295], [9.574, 0.095, 8.65], [0.19, 3.075, 2.236], [1.582, 8.862, 4.313], [3.639, 5.098, 8.771], [7.723, 7.291, 1.859], [2.772, 4.288, 5.744], [6.345, 7.749, 7.653], [10.148, 3.364, 4.873], [9.66, 7.174, 3.796], [1.421, 5.056, 3.632], [5.023, 5.592, 6.719], [3.327, 6.525, 3.971], [8.695, 7.03, 6.502], [8.767, 7.787, 9.1], [0.197, 8.775, 1.854], [1.959, 0.056, 8.309], [8.735, 4.166, 0.67], [8.662, 1.49, 1.909], [0.763, 8.418, 9.716], [9.606, 2.971, 7.501], [2.885, 7.173, 6.392], [0.222, 5.183, 8.843], [7.866, 1.668, 5.465], [7.522, 9.327, 5.856], [8.907, 4.899, 3.101], [5.708, 0.666, 4.618], [4.747, 2.757, 3.459], [3.753, 0.265, 2.933], [0.167, 2.834, 9.936], [2.604, 10.357, 5.821], [2.114, 2.74, 7.841], [4.743, 2.63, 8.959], [6.271, 0.925, 10.418], [3.02, 2.118, 0.729], [7.897, 4.698, 5.898], [5.838, 3.937, 0.896], [3.534, 7.89, 8.866]], "Si": [[6.123, 1.724, 9.018], [5.441, 4.006, 2.59], [6.506, 8.232, 1.547], [7.246, 7.822, 6.309]], "Zr": [[10.297, 7.003, 7.76], [3.74, 3.916, 10.451], [4.097, 3.718, 7.029], [9.446, 5.423, 5.004]]}}, "run_times": ["melt and quench on the learned potential PET-MAD-S 1.6 (with VASP's single points, to correct its pressure), 6 runs (98 to 102 atoms): 5,940 to 7,756 s each on 4 vCPUs (AMD EPYC).", "r²SCAN+rVV10 relaxation in VASP, 6 runs (98 to 102 atoms): 211 to 524 s each on 16 vCPUs (AMD EPYC, Intel Xeon).", "r²SCAN response to a field in VASP, 4 runs (98 to 102 atoms): 979 to 1,784 s each on 16 vCPUs (AMD EPYC, Intel Xeon).", "r²SCAN+rVV10 force constants in VASP, 4 runs (98 to 102 atoms): 381 to 562 s each on 16 vCPUs (AMD EPYC, Intel Xeon).", "r²SCAN+rVV10 elastic constants in VASP, 6 runs (98 to 102 atoms): 528 to 1,093 s each on 16 vCPUs (AMD EPYC, Intel Xeon).", "HSE06 levels in VASP, 4 runs (98 to 102 atoms): 147 to 168 s each on 16 vCPUs (AMD EPYC, Intel Xeon).", "r²SCAN optical spectrum in VASP, 4 runs (98 to 102 atoms): 330 to 810 s each on 16 vCPUs (AMD EPYC, Intel Xeon)."]}